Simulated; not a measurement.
{"formula": "Na3AsF6", "space_group": "P2_1/c", "property": "refractive index and optical absorption", "method": {"name": "r²SCAN by independent particles, moved to HSE06's gap, without excitons, local fields, phonons or spin–orbit coupling", "program": "dft", "known_error": "In our tests on 54 crystals with direct gaps over 1.2 eV, it missed the refractive index measured below the gap by 3% on average, while Abbe numbers were about a quarter too high, and absorption near the edge was often only half the measured."}, "notes": ["The onsets rest on HSE06's gap, which is too narrow in such halides, and leave out excitons, which lower a real edge and so take back part of that error. In our tests on five, that gap lay from 1.5 eV under the measured edge of absorption to 0.3 above it.", "Coordinates of k are in the reciprocal axes of the conventional cell.", "The remaining notes are on the crystal's structure and ground state.", "The gap of a halide in r²SCAN is typically 25 to 35% too narrow, by our tests."], "values": {"refractive_index_at_long_wavelengths": 1.55, "electronic_permittivity": 2.39, "refractive_index_at_589_nm": 1.57, "birefringence_at_long_wavelengths": 0.006, "birefringence_at_589_nm": 0.006, "abbe_number": 35, "onset_of_direct_absorption_at_1_per_μm_eV": 6.01, "onset_above_band_gap_eV": 0.03, "onset_of_direct_absorption_at_10_per_μm_eV": 6.07, "direct_absorption_at_589_nm_per_μm": 0, "efficiency_of_an_ideal_solar_cell_0.5_μm_thick_by_direct_absorption_percent": 0.0}, "structure": {"cell": {"a": 5.561, "b": 5.836, "c": 9.725, "beta": 123.74}, "sites": [["Na", "2a", 0, 0, 0], ["Na", "4e", 0.22, 0.063, 0.7406], ["As", "2d", 0.5, 0, 0.5], ["F", "4e", 0.1411, 0.1808, 0.4421], ["F", "4e", 0.2433, 0.7111, 0.4185], ["F", "4e", 0.3982, 0.07, 0.2652]], "relaxed_in": "r²SCAN", "starting_structure": "a calculated one from the Alexandria database"}, "ground_state": {"method": "r²SCAN", "program": "dft", "energy_above_hull_meV_per_atom": 69, "magnetic_order": "none"}, "notes_on_the_results": {"notes": ["Every transition is moved up by 0.99 eV, which makes the least direct gap 6.01 eV, as in HSE06. The band gap in HSE06 is 5.98 eV, and without phonons nothing is absorbed between the two.", "The transition across r²SCAN's least direct gap, at the zone-boundary point k = (0, 0.5, 0.5), is allowed: its Kane energy 2|p|²/m is 1.69 eV, as a mean over polarisations. Several states lie at each end, and the Kane energy is summed over those at one end.", "Some polarisation reaches 1 per μm at 6.01 eV, and at 6.15 eV all of them do, a spread of 0.13 eV. The first polarisation lies along b and the last at 14° from a, 90° apart.", "Up to 13 eV, the mean ε₂, smoothed by 0.1 eV, has peaks of 4.1 at 6.3 eV, 5.0 at 6.8 eV and 4.2 at 10.5 eV."]}, "run_times": {"this_property": ["HSE06 single point with band energies (20 atoms, 24 k-points, bands at 4 k-points): 23 s on 16 vCPUs (Intel Xeon).", "r²SCAN single point with independent-particle optics (20 atoms, 72 k-points, 36-point k-mesh for the optics, 142 bands, k·p interpolation between the k-points): 1.9 min on 4 vCPUs (Intel Xeon).", "r²SCAN single point with independent-particle optics (20 atoms, 72 k-points, 1 k-point for the optics, 37 empty bands): 47 s on 4 vCPUs (Intel Xeon).", "Together these used 17 vCPU-minutes."]}}